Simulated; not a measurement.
{"formula": "Y6AgS4", "space_group": "Cmcm", "property": "relaxed structure and formation energy", "method": {"name": "r²SCAN", "program": "dft", "known_error": "On compounds other than oxides and halides in our tests, it missed measured formation enthalpies by 0.06 eV per atom and volumes by 1.6% on average. Its competing phases and elements may have used any of our builds. Put on one zero, their energies agreed within 0.13 meV per atom in nine of ten, but about one magnetic run in fifty ended in another state."}, "notes": ["A learned potential took the relaxation's first steps, and DFT finished it. No distortion of lower symmetry was looked for, except any that an order of spins or orbitals brings, so the crystal may be unstable against one.", "The hull is built from a list of measured and predicted phases of these elements, in the same method. Most of those were relaxed by a learned potential and then loosely by DFT, which in a few left the potential's cell as it was.", "In our tests the cohesive energies of 22 transition metals missed by 0.4 eV per atom on average, and a compound carries its elements' errors in proportion.", "The states at the Fermi level are averaged over about 0.1 eV.", "A label such as Y1 counts that element's sites, in the structure's order.", "The formation energy is relative to fcc Ag, hcp Y (ferromagnetic in r²SCAN, unlike the real metal; the moments lower that metal by about 40 meV per Y atom) and orthorhombic S₈.", "Our list of phases has no other structure of this formula, so none was compared."], "structure": {"cell": {"a": 3.915, "b": 12.893, "c": 20.224}, "sites": [["Ag", "4c", 0, 0.1607, 0.25], ["Y", "4a", 0, 0, 0], ["Y", "4c", 0, 0.8365, 0.25], ["Y", "8f", 0, 0.2732, 0.086], ["Y", "8f", 0, 0.4532, 0.6616], ["S", "8f", 0, 0.0898, 0.622], ["S", "8f", 0, 0.3612, 0.5389]], "relaxed_in": "r²SCAN", "before_relaxation": {"source": "a calculated one from the Alexandria database", "space_group": "Cmcm", "cell": {"a": 3.926, "b": 12.952, "c": 20.222}, "sites": [["Ag", "4c", 0, 0.1597, 0.25], ["Y", "4a", 0, 0, 0], ["Y", "4c", 0, 0.8349, 0.25], ["Y", "8f", 0, 0.2731, 0.0851], ["Y", "8f", 0, 0.4552, 0.6609], ["S", "8f", 0, 0.091, 0.6224], ["S", "8f", 0, 0.3617, 0.5392]]}}, "values": {"formation_energy_eV_per_atom": -1.738, "energy_above_hull_meV_per_atom": 0, "cohesive_energy_eV_per_atom": 5.32, "band_gap_eV": 0.0, "states_at_fermi_level_per_eV_per_atom": 0.5, "unenhanced_sommerfeld_coefficient_mJ_per_K2_per_mol_of_atoms": 1.17, "density_g_per_cm3": 5.01, "volume_Å3_per_atom": 23.2, "magnetic_order": "none", "dimensions_of_bonding": 3, "is_polar": false, "nearest_neighbours_Å": {"Y–S": 2.73, "Ag–Y": 2.99}, "neighbours": {"Ag": "8 Y (2 at 2.99, 4 at 3.03 and 2 at 3.62 Å)", "Y1": "6 S (2 at 2.73 and 4 at 2.77 Å) [YS₆ octahedron]", "Y2": "2 S at 2.76 Å and 2 Ag at 2.99 Å", "Y3": "5 S (2 at 2.74, 1 at 2.77 and 2 at 2.78 Å) and 1 Ag at 3.62 Å [YS₅ square pyramid]", "Y4": "3 S at 2.75 Å, 2 Ag at 3.03 Å and 1 Y at 3.57 Å", "S1": "6 Y at 2.73 to 2.76 Å", "S2": "6 Y (1 at 2.75, 3 at 2.77 and 2 at 2.78 Å)"}, "shortest_distances_of_other_pairs_Å": {"Ag–Ag": 3.92}, "lowest_mixture_of_other_formulas": [{"formula": "Y7AgS5", "space_group": "Cmcm", "share_of_atoms": 0.788, "formation_energy_eV_per_atom": -1.817, "structure_is_by_analogy": true}, {"formula": "Y4AgS2", "space_group": "Cmcm", "share_of_atoms": 0.212, "formation_energy_eV_per_atom": -1.412, "structure_is_from": "Alexandria"}], "energy_above_that_mixture_meV_per_atom": -7}, "notes_on_the_results": {"notes": ["Through its 2 to 6 S, each Y shares edges with 0 to 12 Y, and corners with 6 to 10 Y (Y–S–Y 87 to 179°). That count leaves out Ag.", "The relaxed crystal is itself among the listed phases, one from Alexandria.", "No lower state came from starting with parallel or opposed spins."]}, "run_times": {"relaxation_and_ground_state": ["The learned potential PET-MAD, first guess at the structure, which DFT may not use (22 atoms): 12 s on 4 vCPUs (Intel Xeon).", "r²SCAN single point, 11 runs: from 45 s (22 atoms, 96 k-points, light settings) to 6.6 min (44 atoms, 48 k-points, spin-polarised, light settings) on 4 vCPUs, summing to 23 min.", "r²SCAN single point (22 atoms, 96 k-points, spin-polarised, light settings): 42 s on 16 vCPUs (Intel Xeon 6975P-C).", "r²SCAN relaxation (22 atoms, 80 k-points, 6 steps): 21 s on 16 vCPUs (AMD EPYC).", "r²SCAN single point with band energies (22 atoms, 80 k-points, bands at 112 k-points): 24 s on 16 vCPUs (AMD EPYC).", "Together these used 1.9 vCPU-hours."]}}